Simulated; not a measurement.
{"formula": "BaCO3", "space_group": "Pnma", "property": "barrier to an ion's migration", "of": {"ion": "Ba", "charge": 2, "mechanism": "vacancy", "path": "the easiest"}, "method": {"name": "r²SCAN in a supercell, on paths from nudged elastic bands in the learned potential PET-MAD", "program": "The DFT code, with UPET 0.3.1 and ASE 3.30 for the paths", "known_error": "For doubly charged ions in crystals without moments we have compared only four barriers with measurements, which plain r²SCAN missed by 0.1 to 0.3 eV, three of them too low."}, "notes": ["The barrier is the least energy, above the lowest form of one isolated vacancy, at which the hops that were found join into an endless path. The energy to make the vacancy, its binding to other defects, and zero-point motion are left out.", "The supercell has 80 atoms and repeats every 11.0 Å, with the crystal's lattice held. The vacancy is made by removing Ba²⁺, against a uniform background charge, so no polaron goes with it.", "The potential's own figures and the size corrections come from structures that the learned potential PET-MAD relaxed and DFT didn't. The potential was trained on r²SCAN, and has no notion of charge.", "Each energy has its own size correction, for the strain between the defect and its periodic copies, which the potential finds in a cell of 320 atoms. By a sum over point charges, the charge's interaction with its copies makes the barrier too high by about 1.0 eV divided by the static permittivity, which wasn't calculated.", "The search follows a limited number of forms and hops, and can miss a lower path.", "Fixed settings of the search for hops, unless a run says otherwise: BFGS relaxes the defect's forms to 0.015 eV/Å or for 150 steps, whichever comes first. Each hop is first relaxed halfway along, in up to 5 of the roomiest ways past the atoms in between. Only hops that may bear on a barrier, and a few more, get a band, by one of those ways. Another way gets one only if its middle lies below that band's top, so a lower way can be missed. A band starts with 5 to 9 images between its ends, and has springs of 1 eV/Å² and the improved tangent. FIRE moves it to 0.3 eV/Å or for 25 steps, and then, with its top image climbing and looser limits for the others, to 0.04 eV/Å or for 80 steps. A band that passes a resting place is split there. A top image that hasn't settled is then moved on its own, by BFGS. A hop is given up if its ends relax to other places, if over 0.12 eV/Å is left on its top image, or if an atom jumps over 2.2 Å between images. In a larger cell BFGS relaxes each form and saddle to 0.01 eV/Å or for 110 steps, with a saddle kept from moving along its unstable mode, or along its band if none is found. It counts as lost there if its fastest atom's distance to one of its 4 nearest neighbours changes by over 0.3 Å. Any band still running 120 minutes into the search is stopped, and so is any relaxation at 180 minutes.", "Fixed settings of the denser bands in PET-MAD: up to 12 hops that still have no saddle, and may decide the easiest path or the barrier that was asked for, get such bands from two starts, and keep the lower. Those have 7 to 35 images between their ends, whatever number the run has set, and springs of 5 eV/Å². FIRE moves them whole for up to 250 steps, and only then do their top images climb, by BFGS. They are given up 220 minutes into the search, and in this potential the search's other two limits on time are 180 minutes longer than usual.", "Fixed settings of DFT's correction of a hop: it takes up to 10 quasi-Newton steps, which start from the potential's force constants and move no atom over 0.2 Å. They end once the next is predicted to change the energy by under 0.02 eV, or 0.06 after the last that is allowed, and that change is added. A saddle whose first forces reach 0.15 eV/Å (rms) is also tested by a step off it, if any step is left.", "The remaining notes are on the crystal's structure and ground state.", "The gap in r²SCAN is typically 20 to 30% too narrow, by our tests."], "structure": {"cell": {"a": 6.396, "b": 5.332, "c": 8.948}, "sites": [["Ba", "4c", 0.2458, 0.25, 0.0838], ["C", "4c", 0.0823, 0.25, 0.7441], ["O", "4c", 0.0892, 0.25, 0.6001], ["O", "8d", 0.0825, 0.0406, 0.8163]], "relaxed_in": "r²SCAN", "starting_structure": "a measured one from the Crystallography Open Database"}, "values": {"barrier_eV": 1.07, "path_crosses_the_crystal": "along a", "hops_calculated_in_DFT": [{"between": "two Ba sites", "length_Å": 4.37, "direction": "in the ac plane", "saddle_above_the_lowest_form_eV": 1.07}], "neighbours_of_the_moving_ion": {"at_the_limiting_saddle": "5 O at 2.53 to 2.83 Å, 2 more O at 3.05 Å and 2 C at 3.07 Å", "nearest_other_atom_there": "C at 3.76 Å", "nearest_O_there_had_they_not_moved": "2.18 to 2.73 Å", "nearest_O_when_it_is_on_its_lattice_site": "9 at 2.74 to 2.87 Å"}, "size_correction_in_the_barrier_eV": -0.03, "by_the_learned_potential_alone": {"barrier_eV": 1.05, "energies_along_the_limiting_hop_without_size_correction_eV": [0.03, 0.19, 0.57, 0.95, 1.03, 0.99, 1.03, 1.08, 0.75, 0.19, 0.0], "limiting_hop_bows_by_Å": 0.7}}, "ground_state": {"method": "r²SCAN", "program": "dft", "energy_above_hull_meV_per_atom": 0, "magnetic_order": "none"}, "notes_on_the_results": {"notes": ["In the potential, and before any correction for the cell's size, the limiting hop has a resting place on the way, 0.09 eV below the saddle.", "On the potential's vacancy and saddle, r²SCAN found forces of 0.15 eV/Å (rms). Relaxing them in r²SCAN moved atoms by up to 0.09 Å. That took 1 step for the vacancy and 1 step for the saddle.", "Of 5 candidate hops, the potential has a finished band for 3. With no correction for the cell's size, it has the limiting hop's top at 1.08 eV. The lowest hops that this calculation left to the potential are one of 4.39 Å, with its top at 1.32 eV; one of 4.46 Å, at 1.68 eV. Those with no finished band include one of 5.21 Å along ⟨011⟩, whose roughly relaxed middle lies at 2.37 eV.", "Joining hops into one network in all three directions takes 1.56 eV, by a calculation that rests partly on structures which only the potential relaxed.", "In the supercell the potential has 1.08 eV for the saddle that limits its own easiest path, and on the same structures, with no atom moved, a second potential, PET-OMat, has 1.13 eV."]}, "run_times": {"this_property": ["The learned potential PET-MAD, relaxations and nudged elastic bands for a vacancy's hops, then single points of the smaller cell in PET-OMat (79 atoms, at least 3 paths, minima and saddles relaxed again with 319 atoms): 13 min on 16 vCPUs (AMD EPYC).", "The learned potential PET-MAD, finite-difference Hessian to precondition DFT's steps, 2 runs (79 atoms): 92 to 93 s each on 4 vCPUs (AMD EPYC).", "r²SCAN single point, 2 runs (79 atoms, 1 k-point, charged cell): 18 to 30 s each on 4 vCPUs (AMD EPYC).", "r²SCAN single point, 3 runs (79 atoms, 1 k-point, charged cell): 20 to 22 s each on 4 vCPUs (AMD EPYC), summing to 62 s.", "Together these used 3.9 vCPU-hours."]}}